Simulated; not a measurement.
{"formula": "Hf4IrCu", "space_group": "P4/mmm", "property": "Bader charges", "method": {"name": "r²SCAN, with Bader's analysis of the density", "program": "our DFT code", "known_error": "In our tests on over 100 crystals, our DFT code's and VASP's mean charges of an element differed by 0.01 e in the median, and by about 0.3 e at most, in perchlorates, where our DFT code's match a calculation with all the electrons."}, "notes": ["Sites are numbered by element in the order of the structure's list, and are given only where an element's atoms differ by 0.05 e or more.", "A Bader charge is not an oxidation state: in a salt it's usually smaller, and in an alloy it also counts how the atoms share the space.", "Our own script averages the atoms' charges, and gives any maximum of the density on a bond between two like atoms of a non-metal or metalloid to those atoms.", "Electrons between the atoms, as in an electride, count as an atom's unless the density has a maximum there.", "The values leave out spin–orbit coupling."], "structure": {"cell": {"a": 3.211, "c": 10.89}, "sites": [["Hf", "2g", 0, 0, 0.3427], ["Hf", "2h", 0.5, 0.5, 0.1541], ["Ir", "1a", 0, 0, 0], ["Cu", "1d", 0.5, 0.5, 0.5]], "relaxed_in": "r²SCAN", "starting_structure": "a calculated one from the Alexandria database"}, "values": {"mean_charges_e": {"Hf": 0.83, "Ir": -1.89, "Cu": -1.18}, "charges_of_unlike_sites_e": {"Hf1": 0.56, "Hf2": 1.11}, "mean_basin_volumes_Å3": {"Hf": 17.1, "Ir": 23.6, "Cu": 19.0}, "electrons_outside_the_atoms_per_formula_unit": 0.26}, "ground_state": {"method": "r²SCAN", "program": "our DFT code", "energy_above_hull_meV_per_atom": 58, "magnetic_order": "none"}, "notes_on_the_results": {"notes": ["The density has maxima away from the nuclei, whose 0.26 electrons per formula unit belong to no atom."]}, "run_times": {"this_property": ["Our DFT code, r²SCAN single point with Bader charges (6 atoms, 726 k-points): 94 s on 4 vCPUs (Intel Xeon)."]}}